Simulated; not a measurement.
{"formula": "Ba2IrAuGe", "space_group": "P4/nmm", "property": "band gap", "method": {"name": "HSE06, without phonons or spin–orbit coupling", "program": "dft", "known_error": "In our tests HSE06 closed several narrow gaps, of up to 0.3 eV, and an optical one of 0.75 eV. A zero can also be false where the real crystal has a lower symmetry."}, "structure": {"origin_choice": 2, "cell": {"a": 4.364, "c": 16.338}, "sites": [["Ba", "2c", 0.25, 0.25, 0.1679], ["Ba", "2c", 0.25, 0.25, 0.5927], ["Ir", "2a", 0.75, 0.25, 0], ["Au", "2c", 0.25, 0.25, 0.3794], ["Ge", "2c", 0.25, 0.25, 0.9242]], "relaxed_in": "r²SCAN", "starting_structure": "a calculated one from the Alexandria database"}, "values": {"band_gap_eV": 0.0, "band_gap_with_spin_orbit_eV": null}, "ground_state": {"method": "r²SCAN", "program": "dft", "energy_above_hull_meV_per_atom": 64, "band_gap_eV": 0.0, "band_gap_with_spin_orbit_eV": 0.0, "magnetic_order": "none"}, "notes_on_the_results": {"notes": ["HSE06 with spin–orbit coupling wasn't run, since so plain a metal would have no gap with it either."]}, "run_times": {"this_property": ["HSE06 single point with band energies (10 atoms, 50 k-points, bands at 7 k-points): 26 s on 16 vCPUs (AMD EPYC)."]}}